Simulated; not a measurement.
{"step": "NH3* + O* → NH2* + OH*", "covered_by": "O*, 8 in the cell, or 7.9 a nm²", "face": "Ru(0001)", "about": "Part of a network of reactions for the thermal atomic layer deposition of Ru on itself. The slab was cut from the crystal at rev-vdW-DF2's lattice (a = 2.711, c = 4.276 Å), and is 6.4 Å thick, with its lowest 50% of atoms held. In rev-vdW-DF2's tests of this slab with Cl, CO and an adatom, a finer k-mesh than the energies' moved an energy of adsorption by up to 0.01 eV (0.5%), a wider cell (where the site was the same) by 0.01 eV (0.6%), and more held layers by 0.07 eV (3.3%), where the percentages are of those energies' mean size.", "method": "Plane-wave PAW DFT in our DFT code. rev-vdW-DF2 made the structures and vibrations, from starts that learned potentials proposed, and r²SCAN+rVV10, optB88-vdW and RPBE are single points on those structures. optB88-vdW is close kin to rev-vdW-DF2, so their agreement shows little. RPBE has no dispersion, so it binds large fragments too weakly, to the slab and to each other. A star marks what is adsorbed. Energies are electronic, with no zero-point energy unless they say so. PET-MAD ran with D3 dispersion. The slab is Ru64, with its lowest 32 atoms held, in a cell of 1.02 nm² by 22.5 Å, with a dipole correction. Its k-mesh is 2×2 shifted for structures and 3×3 shifted for energies, which are extrapolated from a Gaussian smearing of 0.2 eV. Each energy had a search for lower electronic states. rev-vdW-DF2's also tested for a magnet, and the other methods have spin only where it found one. In a bond or a structure the slab's atoms are marked (s) and the layer's (l), and z is from the slab's highest atom under the layer alone. Atoms count as bonded within 1.22 times the sum of their covalent radii plus 0.1 Å, and hollows of different stacking aren't told apart. Wavenumbers are with the slab held still, so by the reduced mass the stretch of a bond to one of its atoms is too low, by up to about half where that atom is much the lighter. The layer is held still too, so the stretch of a heavy atom's bond to one of its light atoms can be several times too low. The layer's copies are spectators, and whatever the equation names is added to them. Every structure has that same count, which stay whole on the slab but are arranged anew, and its energy is taken against the layer alone, as its own search arranged it, which needn't be the lowest way. What is added can squeeze the spectators into the rest of a small cell, which can cost more than on a wide face at this coverage. Only a metal atom that is added, bare or in a complex, may bond to spectators, and not if one of its ligands is their like. Any other bond to one counts as another species, and so as another step. Whether such a layer would form, or last at a process's temperature, isn't tested here. Each reactant and product is at its lowest found, in a cell of its own with the whole layer.", "the_layer_alone_in_rev-vdW-DF2": {"copies_by_their_bonds": {"O to 3 Ru": 8}}, "search": "The learned potential PET-MAD began 18 scans and 40 guesses with the bonds half made, tried tops in 80 further arrangements of the spectators, and refined the lowest. DFT tried 2 of its lowest paths, and a lower one may exist. Moves between sites, of the spectators too, are taken to be faster than the step.", "known_errors": ["Against 15 barriers of small molecules on Ru, Rh, Ir and NiAl, derived from measurements (three are those of functionals that match molecular beams, one of them RPBE), the mean absolute error was 0.41 eV (46% of the mean size) in rev-vdW-DF2, 0.50 (55%) in r²SCAN+rVV10, 0.35 (39%) in optB88-vdW and 0.16 (18%) in RPBE. On average rev-vdW-DF2 put the 7 from the gas 0.56 eV (77%) too low, the 5 splittings on the surface 0.29 eV (31%) too low and the 3 recombinations 0.28 eV (22%) too high. In rev-vdW-DF2, 29 differences between them of over 0.2 eV (0.87 on average) were 58% off, and 86% had the right sign. So rev-vdW-DF2 missed our pass mark (0.2 eV and 25%, with differences under 50% off and 85% right in sign). RPBE met it. Trends between faces are barely tested. No measured case had a halogen, a precursor or a large ligand, or was on Mo or a silicide.", "That check is of clean faces. Among spectators only two values were checked, water's binding among O on Ru and CO's barrier to burning among O on Rh (with 0.44 of a layer, against the measured 0.5), and the mean absolute error was 0.18 eV (20% of the mean size) in rev-vdW-DF2, 0.33 (37%) in r²SCAN+rVV10, 0.18 (21%) in optB88-vdW and 0.27 (30%) in RPBE. These are too few for a pass.", "A lower arrangement may exist. A fragment that is no step's reactant has seldom had such a start.", "Of 161 random states and tops on covered faces, a search twice as long from another seed found one lower by over 0.1 eV for 29 (18%), by 1.12 eV at most, and only a higher one for 25. It found one for 1 of the 2 that had none.", "In 14 random cases with no spin in the narrower cells, VASP's r²SCAN+rVV10 gave the saddles' heights over their two ends within 0.008 eV of this program's on average (1.0% of their mean size), and 0.04 eV at worst."], "outcome": "In DFT a rough band between a minimum of the reactants and one of the products showed no saddle above both, so the top is the highest minimum on it.", "top_above_the_reactants_eV": {"covered": {"rev-vdW-DF2": 1.16, "r²SCAN+rVV10": 1.22, "optB88-vdW": 1.15, "RPBE": 1.2, "range": "0.07 eV, 6% of their mean size (0.07 eV without RPBE)"}, "clean": {"rev-vdW-DF2": 1.15, "r²SCAN+rVV10": 1.22, "optB88-vdW": 1.14, "RPBE": 1.13}}, "top_above_the_products_eV": {"covered": {"rev-vdW-DF2": 0.48, "r²SCAN+rVV10": 0.54, "optB88-vdW": 0.44, "RPBE": 0.45, "range": "0.10 eV, 21% of their mean size (0.10 eV without RPBE)"}, "clean": {"rev-vdW-DF2": 0.6, "r²SCAN+rVV10": 0.65, "optB88-vdW": 0.56, "RPBE": 0.47}}, "reaction_energy_eV": {"covered": {"rev-vdW-DF2": 0.68, "r²SCAN+rVV10": 0.68, "optB88-vdW": 0.71, "RPBE": 0.75, "range": "0.07 eV, 10% of their mean size (0.03 eV without RPBE)", "signs": "agree"}, "clean": {"rev-vdW-DF2": 0.55, "r²SCAN+rVV10": 0.57, "optB88-vdW": 0.58, "RPBE": 0.66}}, "rise_of_the_top_from_the_clean_face_eV": {"rev-vdW-DF2": 0.69, "r²SCAN+rVV10": 0.68, "optB88-vdW": 0.69, "RPBE": 0.81, "range": "0.13 eV, 18% of their mean size (0.01 eV without RPBE)", "signs": "agree"}, "rates": {"about": "By transition-state theory, at kT/h over the highest in free energy of the top and the two sides, with no tunnelling, diffusion or count of equivalent paths. Where two fragments meet, a constant is per site, and is to be multiplied by both coverages. The adsorbate's atoms vibrate harmonically on a rigid slab, with imaginary modes and those under 50 cm⁻¹ raised to that, which understates the entropy of what is loosely bound. They leave out the layer's own vibrations and the entropy of its arrangements.", "°C": [200, 300, 400], "forward": {"rev-vdW-DF2_zero_point_change_to_the_top_eV": -0.14, "rev-vdW-DF2_prefactor_over_the_top_at_300_°C_per_s": "1.2e+14", "log10_rate_constant_per_s": {"rev-vdW-DF2": [3.1, 5.2, 6.6], "r²SCAN+rVV10": [2.4, 4.6, 6.2], "optB88-vdW": [3.1, 5.2, 6.7], "RPBE": [2.6, 4.8, 6.3], "range": [0.7, 0.6, 0.5], "range_without_RPBE": [0.7, 0.6, 0.5]}}, "backward": {"rev-vdW-DF2_zero_point_change_to_the_top_eV": -0.07, "rev-vdW-DF2_prefactor_over_the_top_at_300_°C_per_s": "1.3e+14", "log10_rate_constant_per_s": {"rev-vdW-DF2": [9.5, 10.5, 11.2], "r²SCAN+rVV10": [8.9, 10.0, 10.7], "optB88-vdW": [10.0, 10.9, 11.5], "RPBE": [9.9, 10.8, 11.4], "range": [1.1, 0.9, 0.8], "range_without_RPBE": [1.1, 0.9, 0.8]}}}, "in_rev-vdW-DF2": {"apart": {"NH3*": "N to 1 Ru", "O*": "O to 3 Ru", "NH2*": "N to 2 Ru", "OH*": "O to 3 Ru"}, "along_the_path": {"before": {"eV_against_the_top_on_the_structures_mesh": -1.28, "parting_N1–H4_Å": 1.03, "forming_H4–O5_Å": 2.21, "bonded": "N to 1 Ru; O to 3 Ru"}, "top": {"eV_against_the_top_on_the_structures_mesh": 0.0, "parting_N1–H4_Å": 3.15, "forming_H4–O5_Å": 0.98, "bonded": "N to 1 Ru; O to 3 Ru"}, "after": {"eV_against_the_top_on_the_structures_mesh": 0.0, "parting_N1–H4_Å": 3.15, "forming_H4–O5_Å": 0.98, "bonded": "N to 1 Ru; O to 3 Ru"}}, "at_the_top": {"bonds_to_the_slab_Å": {"N1–Ru(s)": [1.94], "O5–Ru(s)": [2.14, 2.14, 2.15]}, "own_bonds_Å": {"N1–H2": 1.02, "N1–H3": 1.02, "H4–O5": 0.98}, "bader_charge_e": -0.68, "bader_charges_e": {"N1": -0.99, "H2": 0.38, "H3": 0.38, "H4": 0.59, "O5": -1.05}, "work_function_eV": {"the_layer_alone": 6.06, "with_it": 5.27}, "wavenumbers_cm-1": "94 144 168 203 224 368 457 483 492 557 706 1472 3371 3484 3593", "to_the_nearest_spectators_Å": ["N1–O(l) 3.03", "O5–O(l) 3.08", "O5–O(l) 3.09"], "structure_Å": "N1 0.00 0.00 1.88; H2 -0.49 0.71 2.43; H3 0.24 -0.82 2.44; H4 2.69 1.54 2.45; O5 2.75 1.57 1.47; Ru(s) 0.05 0.02 -0.06; Ru(s) 2.76 0.09 -0.07; Ru(s) 1.47 2.32 -0.07; Ru(s) 4.06 2.33 -0.06; O(l) -2.54 -1.49 1.14; O(l) 5.40 3.10 1.16; O(l) 2.72 -1.50 1.13"}}, "notes_on_the_results": {"doubts": ["Another path has a saddle in rev-vdW-DF2, at +0.21 eV from this top."]}, "run_times": ["a search for a fragment's layers with the learned potential PET-MAD (82 atoms): 707 s on 16 vCPUs (AMD EPYC).", "anneals by molecular dynamics, and relaxations with a learned potential, and not DFT (72 atoms): 100 s on one shared H100.", "relaxations with a learned potential, and not DFT (72 atoms): 1 s on one shared H100.", "rev-vdW-DF2 relaxation of a slab in our DFT code, 4 runs (72 atoms): 32 to 37 s each on 16 vCPUs (AMD EPYC).", "rev-vdW-DF2 single point on a slab in our DFT code, with a search for lower electronic states, 3 runs (72 to 77 atoms): 19 to 272 s each on 16 vCPUs (AMD EPYC).", "a search for a fragment's poses with the learned potential PET-MAD (68 atoms): 71 s on 16 vCPUs (AMD EPYC).", "a search for a step's saddles with the learned potential PET-MAD, 2 runs (69 to 77 atoms): 636 to 999 s each on 16 vCPUs (AMD EPYC).", "a search for a fragment's poses among spectators with the learned potential PET-MAD (76 atoms): 87 s on 16 vCPUs (AMD EPYC).", "rev-vdW-DF2 search for a saddle and its ends in our DFT code, with the learned potential PET-MAD choosing the steps (77 atoms): 3,578 s on 16 vCPUs (Intel Xeon).", "r²SCAN+rVV10 single point on a slab in our DFT code, with a search for lower electronic states, 2 runs (72 to 77 atoms): 129 to 463 s each on 16 vCPUs (AMD EPYC, Intel Xeon).", "optB88-vdW single point on a slab in our DFT code, with a search for lower electronic states, 2 runs (72 to 77 atoms): 36 to 71 s each on 16 vCPUs (AMD EPYC).", "RPBE single point on a slab in our DFT code, with a search for lower electronic states, 2 runs (72 to 77 atoms): 29 to 40 s each on 16 vCPUs (AMD EPYC).", "rev-vdW-DF2 force constants of an adsorbate by finite differences in our DFT code (77 atoms): 739 s on 16 vCPUs (Intel Xeon)."]}